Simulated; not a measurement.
{"formula": "MgMnPd2", "space_group": "I4/mmm", "property": "altermagnetism and spin splitting", "method": {"name": "r²SCAN", "program": "dft", "known_error": "Its classing of a given order agreed with a second analysis for all 137 antiferromagnets in our tests, so it is as sure as the calculated order and structure."}, "notes": ["The remaining notes are on the crystal's structure and ground state.", "r²SCAN can give a metal moments that are too large, or that the real one lacks, and can choose the wrong order."], "structure": {"cell": {"a": 4.225, "c": 6.838}, "sites": [["Mg", "2a", 0, 0, 0], ["Mn", "2b", 0, 0, 0.5], ["Pd", "4d", 0, 0.5, 0.25]], "relaxed_in": "r²SCAN", "starting_structure": "a calculated one from the Open Quantum Materials Database"}, "values": {"is_altermagnet": false, "largest_spin_moment_within_a_sphere_μB": 4.18}, "ground_state": {"method": "r²SCAN", "program": "dft", "energy_above_hull_meV_per_atom": 30, "magnetic_order": "antiferromagnetic"}, "notes_on_the_results": {"notes": ["In the calculated order, spins are parallel out to 4.22 Å, and opposed in all of the Mn–Mn pairs at 4.54 Å and in none at 5.97 Å. The real crystal's pattern can be another.", "It isn't an altermagnet, since a translation takes one spin's atoms to the other's, which makes the two spins' bands the same at every k-point. None of the orders that were searched is one."]}}